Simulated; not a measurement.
{"step": "SiH3N(CH3)2* → SiH2N(CH3)2* + H*", "covered_by": "W*, 23 in the cell, or 18.5 a nm²", "face": "tetragonal WSi₂(112)", "about": "Part of a network of reactions for the thermal atomic layer deposition of WSi2 on itself. The slab was cut from the crystal at rev-vdW-DF2's lattice (a = 3.226, c = 7.858 Å), and is 8.4 Å thick, with its lowest 57% of atoms held and Si outermost. In rev-vdW-DF2 it had the lowest surface energy of 19 endings of 9 low-index faces that aren't polar, each in its smallest cell, at chemical potentials midway between those of the film's equilibria with its two neighbouring solids. In rev-vdW-DF2's tests of this slab with Cl, CO and an adatom, a finer k-mesh than the energies' moved an energy of adsorption by up to 0.005 eV (0.3%), a wider cell (where the site was the same) by 0.04 eV (2.4%), and more held layers by 0.09 eV (5.5%), where the percentages are of those energies' mean size. Its outer atoms shift off their symmetric places, in patterns that lie within 0.02 eV a cell of one another. The film is taken to be this form of the crystal, though it may grow in another, or be amorphous.", "method": "Plane-wave PAW DFT in our DFT code. rev-vdW-DF2 made the structures and vibrations, from starts that learned potentials proposed, and r²SCAN+rVV10, optB88-vdW and RPBE are single points on those structures. optB88-vdW is close kin to rev-vdW-DF2, so their agreement shows little. RPBE has no dispersion, so it binds large fragments too weakly, to the slab and to each other. A star marks what is adsorbed. Energies are electronic, with no zero-point energy unless they say so. PET-MAD ran with D3 dispersion. The slab is W24Si60, with its lowest 48 atoms held, in a cell of 1.24 nm² by 27.5 Å, with a dipole correction. Its k-mesh is 2×2 shifted for structures and 3×3 for energies, which are extrapolated from a Gaussian smearing of 0.2 eV. Each energy had a search for lower electronic states. rev-vdW-DF2's also tested for a magnet, and the other methods have spin only where it found one. In a bond or a structure the slab's atoms are marked (s) and the layer's (l), and z is from the slab's highest atom under the layer alone. Atoms count as bonded within 1.22 times the sum of their covalent radii plus 0.1 Å, and hollows of different stacking aren't told apart. Wavenumbers are with the slab held still, so by the reduced mass the stretch of a bond to one of its atoms is too low, by up to about half where that atom is much the lighter. The layer is held still too, so the stretch of a heavy atom's bond to one of its light atoms can be several times too low. The layer serves as the surface. Its atoms stay near their places in the lowest arrangement found in which all touch the slab, and none of the slab's moves by over about 1.8 Å. Each energy is taken against that layer alone. Whatever the equation names is added to the whole layer. Whether such a layer would form, or last at a process's temperature, isn't tested here. Each reactant and product is at its lowest found, in a cell of its own with the whole layer.", "the_layer_alone_in_rev-vdW-DF2": {"copies_by_their_bonds": {"W to 1 Si": 8, "W to 5 Si and 2 W": 5, "W to 2 Si": 4, "W to 3 Si and 1 W": 3, "W to 2 Si and 1 W": 2, "W to 5 Si and 1 W": 1}, "contacts_of_bonding_length_between_copies": {"W–W": 73}}, "search": "The learned potential PET-MAD began 18 scans and 40 guesses with the bonds half made, and refined the lowest. DFT tried 4 of its lowest paths, and a lower one may exist. Moves between sites are taken to be faster than the step.", "known_errors": ["Against 15 barriers of small molecules on Ru, Rh, Ir and NiAl, derived from measurements (three are those of functionals that match molecular beams, one of them RPBE), the mean absolute error was 0.41 eV (46% of the mean size) in rev-vdW-DF2, 0.50 (55%) in r²SCAN+rVV10, 0.35 (39%) in optB88-vdW and 0.16 (18%) in RPBE. On average rev-vdW-DF2 put the 7 from the gas 0.56 eV (77%) too low, the 5 splittings on the surface 0.29 eV (31%) too low and the 3 recombinations 0.28 eV (22%) too high. In rev-vdW-DF2, 29 differences between them of over 0.2 eV (0.87 on average) were 58% off, and 86% had the right sign. So rev-vdW-DF2 missed our pass mark (0.2 eV and 25%, with differences under 50% off and 85% right in sign). RPBE met it. Trends between faces are barely tested. No measured case had a halogen, a precursor or a large ligand, or was on Mo or a silicide.", "That check is of clean faces. Among spectators only two values were checked, water's binding among O on Ru and CO's barrier to burning among O on Rh (with 0.44 of a layer, against the measured 0.5), and the mean absolute error was 0.18 eV (20% of the mean size) in rev-vdW-DF2, 0.33 (37%) in r²SCAN+rVV10, 0.18 (21%) in optB88-vdW and 0.27 (30%) in RPBE. These are too few for a pass.", "A lower arrangement may exist. A fragment that is no step's reactant has seldom had such a start.", "Of 161 random states and tops on covered faces, a search twice as long from another seed found one lower by over 0.1 eV for 29 (18%), by 1.12 eV at most, and only a higher one for 25. It found one for 1 of the 2 that had none.", "In 14 random cases with no spin in the narrower cells, VASP's r²SCAN+rVV10 gave the saddles' heights over their two ends within 0.008 eV of this program's on average (1.0% of their mean size), and 0.04 eV at worst."], "outcome": "The top is a saddle that was converged on DFT's forces, with a negative curvature along its mode. DFT relaxations from its two sides gave the structures before and after it. Those could stop at 0.05 eV/Å, so either may be a shelf and no true minimum. The Si–H distance is already 1.91 Å in the minimum before this saddle, which is past what counts as a bond. DFT also followed that first stretch, and its top lies 0.07 eV lower in rev-vdW-DF2, though that is no converged saddle.", "top_above_the_reactants_eV": {"covered": {"rev-vdW-DF2": 0.16, "r²SCAN+rVV10": 0.18, "optB88-vdW": 0.14, "RPBE": 0.13, "range": "0.05 eV, 33% of their mean size (0.04 eV without RPBE)"}, "clean": {"rev-vdW-DF2": 0.35, "r²SCAN+rVV10": 0.39, "optB88-vdW": 0.41, "RPBE": 0.39}}, "top_above_the_free_molecule_eV": {"covered": {"rev-vdW-DF2": -3.76, "r²SCAN+rVV10": -4.28, "optB88-vdW": -3.64, "RPBE": -2.56, "range": "1.72 eV, 48% of their mean size (0.64 eV without RPBE)", "signs": "agree"}, "clean": {"rev-vdW-DF2": -0.96, "r²SCAN+rVV10": -1.04, "optB88-vdW": -0.92, "RPBE": 0.15}}, "rise_of_the_top_from_the_clean_face_eV": {"rev-vdW-DF2": -2.8, "r²SCAN+rVV10": -3.24, "optB88-vdW": -2.72, "RPBE": -2.71, "range": "0.53 eV, 18% of their mean size (0.52 eV without RPBE)", "signs": "agree"}, "rates": {"about": "By transition-state theory, at kT/h over the highest in free energy of the top and the two sides, with no tunnelling, diffusion or count of equivalent paths. Where two fragments meet, a constant is per site, and is to be multiplied by both coverages. The adsorbate's atoms vibrate harmonically on a rigid slab, with imaginary modes and those under 50 cm⁻¹ raised to that, which understates the entropy of what is loosely bound. They leave out the layer's own vibrations and the entropy of its arrangements. The products apart have no energy here, so no rise to them is counted.", "°C": [200, 300, 400], "forward": {"rev-vdW-DF2_zero_point_change_to_the_top_eV": -0.04, "rev-vdW-DF2_prefactor_over_the_top_at_300_°C_per_s": "7.7e+12", "log10_rate_constant_per_s": {"rev-vdW-DF2": [11.5, 11.8, 12.0], "r²SCAN+rVV10": [11.3, 11.6, 11.8], "optB88-vdW": [11.7, 12.0, 12.1], "RPBE": [11.8, 12.1, 12.2], "range": [0.5, 0.5, 0.4], "range_without_RPBE": [0.4, 0.4, 0.3]}}, "from_the_gas": {"about": "Of an ideal gas that is trapped at every collision, and then either leaves or takes this step, on 15 sites a nm².", "collisions_per_site_and_s_at_10_Pa": [9300.0, 8500.0, 7800.0], "log10_chance_per_collision": {"rev-vdW-DF2": [0.0, 0.0, 0.0], "r²SCAN+rVV10": [0.0, 0.0, 0.0], "optB88-vdW": [0.0, 0.0, 0.0], "RPBE": [0.0, 0.0, 0.0], "range": [0.0, 0.0, 0.0], "range_without_RPBE": [0.0, 0.0, 0.0]}}}, "in_rev-vdW-DF2": {"apart": {"SiH3N(CH3)2*": "N to 1 W; Si to 3 W; H to 1 W (×2)", "H*": "H to 2 W"}, "along_the_path": {"before": {"eV_against_the_top_on_the_structures_mesh": -0.06, "parting_Si10–H13_Å": 1.91, "bonded": "N to 1 W; Si to 4 W; H to 1 W (×2)"}, "top": {"eV_against_the_top_on_the_structures_mesh": 0.0, "parting_Si10–H13_Å": 2.71, "bonded": "N to 1 W; Si to 4 W; H to 1 W (×2)"}, "after": {"eV_against_the_top_on_the_structures_mesh": -0.6, "parting_Si10–H13_Å": 3.5, "bonded": "N to 1 W; Si to 4 W; H to 1 W (×2); H to 2 W"}}, "at_the_top": {"bonds_to_the_slab_Å": {"N5–W(l)": [2.22], "Si10–W(l)": [2.55, 2.56, 2.9, 3.08], "H11–W(l)": [1.83], "H13–W(l)": [1.76]}, "own_bonds_Å": {"C1–N5": 1.47, "N5–C6": 1.49, "N5–Si10": 1.92, "Si10–H11": 1.76, "Si10–H12": 1.5}, "bader_charge_e": -0.9, "bader_charges_e": {"C1": 0.26, "N5": -1.32, "C6": 0.28, "Si10": 1.38}, "work_function_eV": {"the_layer_alone": 4.53, "with_it": 4.13}, "wavenumbers_cm-1": "51 96 126 167 190 215 235 270 325 351 358 442 462 484 567 659 766 876 927 999 1064 1087 1130 1184 1346 1394 1405 1424 1434 1449 1627 1762 2074 2647 2903 2914 2960 2970 3015", "structure_Å": "C1 0.00 0.00 4.83; H2 -0.83 0.73 4.89; H3 -0.27 -0.89 4.20; H4 0.19 -0.42 5.83; N5 1.22 0.63 4.29; C6 1.73 1.60 5.29; H7 2.06 1.06 6.20; H8 0.93 2.31 5.56; H9 2.58 2.16 4.88; Si10 2.50 -0.71 3.78; H11 3.74 0.52 3.98; H12 2.74 -1.29 5.14; H13 1.79 -3.31 4.14; W(l) 1.10 1.60 2.29; W(l) 2.15 -0.91 1.25; W(l) 4.30 0.26 2.27; W(l) 1.22 -2.98 2.51"}}, "notes": ["SiH3N(CH3)2* is bound differently on the clean face (N to 1 Si), so the two faces' values are of unlike states."], "doubts": ["Some of these results are doubtful; see the notes after them."], "notes_on_the_results": {"doubts": ["SiH3N(CH3)2* has a pose 0.11 eV lower in rev-vdW-DF2 that counts as broken, though its Si–H distance is only 1.95 Å, so its energy depends on where a bond is taken to end.", "In rev-vdW-DF2 2 of 4 starts of SiH3N(CH3)2* didn't stay as they were. The lowest of those became SiH2N(CH3)2* + H*, 0.11 eV below the given state, which may be short-lived.", "On PET-MAD 63 of 112 starts of SiH3N(CH3)2* broke up, so it may split as it lands. Its state is only the lowest that stayed whole.", "On a rigid slab the saddle has no imaginary mode, so its lowest one is left out of the rates.", "The layer itself may not last. In rev-vdW-DF2 a structure of it in which a copy rose out of contact with the slab lay 0.14 eV lower, and was set aside."]}, "run_times": ["a search for a fragment's layers with the learned potential PET-MAD (112 atoms): 5,081 s on 16 vCPUs (AMD EPYC).", "anneals by molecular dynamics, and relaxations with a learned potential, and not DFT (107 atoms): 39 s on one shared H100.", "relaxations with a learned potential, and not DFT (107 atoms): 2 s on one shared H100.", "rev-vdW-DF2 relaxation of a slab in our DFT code, 5 runs (107 atoms): 156 to 256 s each on 16 vCPUs (AMD EPYC, Intel Xeon).", "rev-vdW-DF2 single point on a slab in our DFT code, with a search for lower electronic states, 4 runs (107 to 120 atoms): 27 to 498 s each on 16 vCPUs (AMD EPYC).", "a search for a fragment's poses with the learned potential PET-MAD (120 atoms): 2,329 s on 16 vCPUs (Intel Xeon).", "a search for a step's saddles with the learned potential PET-MAD (120 atoms): 2,459 s on 16 vCPUs (AMD EPYC).", "rev-vdW-DF2 search for a saddle and its ends in our DFT code, with the learned potential PET-MAD choosing the steps, 2 runs (120 atoms): 542 to 8,413 s each on 16 vCPUs (AMD EPYC, Intel Xeon).", "r²SCAN+rVV10 single point on a slab in our DFT code, with a search for lower electronic states, 2 runs (107 to 120 atoms): 340 to 396 s each on 16 vCPUs (Intel Xeon).", "optB88-vdW single point on a slab in our DFT code, with a search for lower electronic states, 2 runs (107 to 120 atoms): 53 to 77 s each on 16 vCPUs (AMD EPYC).", "RPBE single point on a slab in our DFT code, with a search for lower electronic states, 2 runs (107 to 120 atoms): 47 to 88 s each on 16 vCPUs (AMD EPYC, Intel Xeon).", "rev-vdW-DF2 force constants of an adsorbate by finite differences in our DFT code, 3 runs (120 atoms): 524 to 1,003 s each on 16 vCPUs (AMD EPYC, Intel Xeon)."]}